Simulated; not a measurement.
{"formula": "PbO", "space_group": "Pbcm", "property": "point defect", "of": {"defect": "Co on Pb's site"}, "method": {"name": "HSE06 supercell at one k-point, with the atoms held where r²SCAN+rVV10 left them after a search in PBEsol, and corrected for its size", "program": "VASP 6.6.1, with our DFT code for the band gap and the permittivities, and pydefect 0.10.1 for the correction", "known_error": "Twelve levels of V to Ni in five semiconductors, none an oxide or halide, lay 0.2 eV too near the valence band on average and up to 0.75."}, "notes": ["Charges from +3 to −3 were calculated, in a supercell of 64 atoms whose images lie 11.1 Å apart. There, at one mean-value k-point, away from Γ, VASP relaxed 36 defect structures with PBEsol, and then, with r²SCAN+rVV10, the best at each charge that the defect held. A relaxation stops, often at its first step in the second functional, once it is predicted to gain under 4 meV more in the first or 8 meV in the second, and that gain is counted. One that runs out of steps may have up to 50 meV left. The size correction (after Kumagai and Oba) uses a static permittivity of 9 to over 200 by axis.", "Only the nearest neighbours are listed, so longer bonds may be left out.", "In such a compound of Pb, HSE06's gap may be too wide as well as too narrow, and the levels' depths err with it.", "The remaining notes are on the crystal's structure and ground state.", "The crystal's relaxation began in space group Pca2_1 with 8 atoms in the primitive cell, and ended within 0.03 Å of the higher symmetry of space group Pbcm.", "The gap in r²SCAN+rVV10 is typically 20 to 30% too narrow, by our tests.", "With spin–orbit coupling a gap in r²SCAN+rVV10 is usually too narrow, so it needn't be nearer the real one than the gap without."], "caution": "Some of these results are doubtful; see the notes after them.", "values": {"host_band_gap_eV": 2.96, "stable_charges": [2, 1, 0], "transition_levels": [{"charges": "+2/+1", "above_valence_band_eV": 0.18, "below_conduction_band_eV": 2.77}, {"charges": "+1/0", "above_valence_band_eV": 1.24, "below_conduction_band_eV": 1.72}]}, "structure": {"cell": {"a": 5.93, "b": 5.508, "c": 4.706}, "sites": [["Pb", "4d", 0.2298, 0.0109, 0.25], ["O", "4d", 0.1329, 0.407, 0.25]], "relaxed_in": "r²SCAN+rVV10", "starting_structure": "a calculated one from the Materials Project"}, "ground_state": {"method": "r²SCAN+rVV10", "program": "our DFT code", "energy_above_hull_meV_per_atom": 0, "magnetic_order": "none"}, "notes_on_the_results": {"notes": ["VASP then ran HSE06 on five of the defect's structures and on the perfect cell, with the atoms held. Those are the states that were stable in r²SCAN or might become so, with any other spin that lay lowest in PBEsol but that neither of the two could hold, and the hybrid hasn't tested any other charge. The valence-band top is the perfect cell's highest level, moved by r²SCAN's step from its k-point to the true top, and the gap of 3.0 eV is HSE06's by our DFT code. These values leave out spin–orbit coupling, which narrows the ground state's gap by 0.12 eV.", "As the Fermi level rises through the gap, the defect's charge goes from +2 to +1, then 0. (+2/+1) lies 0.18 eV above the valence-band top and 2.77 eV below the conduction-band bottom. (+1/0) lies 1.24 eV above the valence-band top and 1.72 eV below the conduction-band bottom. No negative state was found to be stable in the gap (though the crossing (0/−1) lies only 0.35 eV inside the conduction band).", "Counting from the valence-band top, the study from r²SCAN+rVV10's energies, in the same gap, has (+2/+1) at 0.72 eV; (+1/0) at 1.62 eV; (0/−1) at 2.87 eV.", "At a charge of +1, with two unpaired electrons and 94% of the atoms' spin on one Co, it has 4 O at 1.83 Å, where Pb had 4 O at 2.23 to 2.46 Å, and lies 1.0 Å off the site. At a charge of 0, with three unpaired electrons and 92% of the atoms' spin on one Co, it has 4 O at 1.96 to 2.00 Å, where Pb had 4 O at 2.23 to 2.46 Å, and lies 0.8 Å off the site. At a charge of +2, with three unpaired electrons and 79% of the atoms' spin on one Co, it has 4 O at 1.77 to 1.80 Å, where Pb had 4 O at 2.23 to 2.46 Å, and lies 1.1 Å off the site.", "In HSE06 some of the charge is in a band at a charge of +3, so that state is left out.", "Where Co has a partly filled d or f shell, its levels are less sure, since its structures and spins come from semilocal functionals, and a hybrid too can misplace such a shell. That near the valence-band top, and at so high a charge, (+2/+1) may not lie in the gap at all, given the error of the correction for the cell's size.", "These further numbers aren't settled. A state at a charge of +3 isn't counted, since some of the charge is in a band. If it is counted, then by HSE06's own states, at +3, +2, +1, 0 and −1, (+3/+2) lies 0.09 eV above the valence-band top. The energy of so spread a hole depends on the cell. At its one k-point, the perfect crystal's highest filled level lies 0.10 eV below the valence-band top, and the hole gains up to 0.11 eV by exchange with itself."]}, "run_times": {"this_property": ["Our DFT code, r²SCAN single point, 2 runs (8 atoms): 5 s (72 k-points) and 8 s (240 k-points) on 4 vCPUs (AMD EPYC 9R45).", "Our DFT code, r²SCAN single point with band energies, 4 runs (8 atoms): from 6 s (72 k-points, bands at 15 k-points) to 11 s (72 k-points, bands at 91 k-points) on 4 vCPUs, summing to 37 s.", "Our DFT code, r²SCAN single point with band energies (8 atoms, 72 k-points, bands at 49 k-points): 4 s on 16 vCPUs (AMD EPYC).", "Our DFT code, HSE06 single point with band energies (8 atoms, 64 k-points, bands at 5 k-points): 53 s on 16 vCPUs (AMD EPYC).", "Our DFT code, r²SCAN DFPT Γ-point phonons, permittivity and Born charges with their ground state (8 atoms, 96 k-points, further k-points of its own for the field's response): 1.8 min on 4 vCPUs (Intel Xeon Platinum 8375C).", "Our DFT code, r²SCAN DFPT Γ-point phonons with their ground state (8 atoms, 384 k-points): 72 s on 4 vCPUs (AMD EPYC 9R45).", "pydefect, finite-size charge corrections, 44 runs: 2 to 5 s each on 4 vCPUs, summing to 2.5 min.", "Its runs, timed or not, include those on the perfect crystal, and the semilocal search for the defect's structures."]}}